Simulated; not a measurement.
{"material": "amorphous SiO₂/largely crystalline HfO₂ with an oxide layer of 75% Tm and 25% In", "family": "dipole layers between amorphous silica and largely crystalline hafnia", "design": {"dopant": "Tm", "codopant": "In", "share": 25}, "added_cations_1e14_per_cm2": {"In": 1.81, "Tm": 5.44}, "method": "Learned potentials made this structure. NEP89 quenched the two films, and PET-MAD relaxed them, and then, with every mass set to 25 u, melted the middle of the stack at 5000 K, held it at 3200 K for 4.5 ps, cooled it to 1400 K in 9 ps and then to 100 K, and relaxed it. r²SCAN in our DFT code at 500 eV (PAW, Γ point, dipole correction) then relaxed it for up to 12 steps, towards 0.12 eV/Å. Atoms tagged 0 stayed where the potentials put them, and those tagged 2 moved as one body. The undoped stacks' and crystalline oxides' values were calculated beforehand in our DFT code, with the same PAW files. A threshold shift is the vacuum step of a blank, which is the same stack with a layer of HfO₂, less this stack's. The learned potential is poor for open 4f shells, so it melted Lu in place of Tm, and only the DFT relaxation tells the two apart. There Tm is trivalent, with its 4f electrons held in the core, so their levels are left out of the gap.", "check_against_measurements": "This method missed its check: for six elements, differences between mean shifts were 0.32 V off, where 0.25 was allowed and predicting no change gives 0.44. That supports a large change's direction, and not its size. The other quantities are unchecked. No measured shift was compared for In. No measured shift was compared for Tm.", "limits": "There is no silicon channel, gate metal or fixed charge, and the layer was put at the interface by hand. The potentials have no explicit long-range electrostatics. PET-MAD's energies favour large dipoles more than r²SCAN's do, so it probably exaggerates differences between layers. The slab's free faces can set its gap. The melt's height is fixed by an assumed volume for each oxide, which the added thickness mostly repeats.", "note": "This is one small glass. Its step scatters from glass to glass by 0.6 to 1.2 V, depending on the layer, so only the mean of many is a prediction. A state's shares are as our DFT code divides it among the atoms, and another division would give other shares.", "caution": "Some of these results are doubtful; see the notes after them.", "zero_of_the_shifts": "The blank only adds HfO₂ to HfO₂, which should shift nothing, yet its vacuum step lies 0.26 ± 0.05 V from that of the stack with no layer, for an unknown cause. So the zero of these shifts is unsure by about that much, and those from the blank were mostly more negative than the measured ones. This layer's mean shift is negative from the blank and positive from the stack with no layer, so the calculation doesn't show which way it moves a threshold.", "threshold_shift_of_all_cells_V": {"mean": -0.171, "standard_error": 0.075, "cells": 128, "mean_from_the_stack_with_no_layer": 0.094}, "r2SCAN": {"vacuum_step_hafnia_less_silica_eV": -1.204, "slab_gap_eV": 3.179, "highest_filled_state_shares": {"Si": 0.02, "O": 0.95, "Hf": 0.0, "In": 0.0, "Tm": 0.03}, "lowest_empty_state_shares": {"Si": 0.0, "O": 0.53, "Hf": 0.11, "In": 0.36, "Tm": 0.0}, "threshold_shift_V": -1.101, "largest_force_left_eV_per_angstrom": 0.108, "dopants": {"In": {"effective_coordination_number": 3.92, "oxygen_bond_angstrom": 2.085, "share_of_its_oxygens_on_Si": 0.0, "share_of_its_oxygens_on_Hf": 1.0}, "Tm": {"effective_coordination_number": 5.85, "oxygen_bond_angstrom": 2.265, "share_of_its_oxygens_on_Si": 0.71, "share_of_its_oxygens_on_Hf": 0.54}}, "Si_O_Si_bridges": 38, "oxygens_on_one_Si": 21, "O_O_bonds": 0}, "structure_from_the_learned_potentials": {"cell_angstrom": [10.5, 10.5, 29.0], "elements": "Si O Si Si Si O O Si O O Si O O O O O Si O Si O O O O Si O Si Si O O O O Si O O O Si Si Si O O O Si Si Si Si O Si O O O O O O Si O O Si O O O O O O O O O Si O O Si O O Hf Hf O O O O Hf O Hf O O O O O O O Hf O O O O Hf Hf O O O Hf Hf O O Hf Hf O O O Hf O O O O O O O Hf Hf O Hf O O O O O O O O Hf O Hf O Hf Hf O O Hf O Hf O Hf O Hf Hf O In O O Tm O Tm O O Tm O O Tm O O O In Tm Tm O O", "tags": "00010100000110000111010101100011010000111011011010101100001101001110101121222121112211121121222212212221221122112221221111221112121121122122111111111111111111111111", "positions_angstrom": [[4.517, 4.554, 6.237], [3.075, 4.313, 6.931], [4.161, 9.939, 6.254], [4.783, 5.418, 10.865], [8.043, 7.101, 6.32], [4.473, 0.456, 10.192], [4.951, 3.144, 5.581], [3.866, 0.668, 8.735], [1.1, 3.578, 8.597], [8.564, 9.489, 8.686], [5.426, 1.963, 6.598], [7.829, 4.088, 11.786], [4.235, 3.139, 13.403], [9.339, 2.092, 8.326], [1.422, 2.11, 6.49], [8.844, 5.83, 5.724], [1.598, 0.598, 7.071], [2.547, 1.878, 12.031], [5.374, 10.019, 11.178], [5.61, 5.435, 12.249], [9.036, 8.365, 6.382], [4.21, 9.059, 11.904], [6.899, 2.22, 7.163], [6.679, 1.514, 15.873], [2.257, 0.732, 8.549], [3.29, 7.685, 12.033], [8.323, 9.515, 10.295], [7.51, 6.721, 7.818], [4.508, 1.939, 7.952], [8.569, 0.456, 6.429], [3.417, 7.081, 13.522], [0.3, 8.801, 11.716], [5.689, 4.797, 7.344], [9.394, 10.216, 15.336], [2.621, 10.382, 6.035], [6.006, 6.187, 8.116], [9.541, 4.578, 6.439], [8.461, 1.982, 6.944], [8.748, 2.994, 17.283], [5.791, 5.806, 9.658], [1.648, 7.775, 11.874], [9.264, 9.726, 7.218], [1.002, 3.968, 16.08], [8.615, 7.681, 13.661], [1.624, 3.633, 7.044], [5.829, 0.532, 12.364], [9.355, 3.62, 12.131], [5.227, 0.574, 5.783], [2.077, 4.541, 12.403], [0.638, 4.596, 6.18], [8.663, 0.411, 11.045], [5.017, 7.252, 7.396], [9.278, 8.41, 11.05], [3.144, 3.41, 12.11], [9.304, 4.631, 8.073], [4.519, 5.859, 5.246], [5.155, 7.275, 5.769], [0.322, 10.137, 7.263], [7.453, 0.614, 17.002], [3.739, 6.647, 10.887], [6.736, 7.377, 5.385], [7.826, 5.39, 16.668], [4.384, 8.617, 5.348], [4.37, 9.854, 7.894], [7.84, 6.57, 12.813], [10.036, 3.425, 10.589], [7.087, 5.15, 12.796], [8.979, 3.137, 5.922], [10.372, 5.169, 15.847], [10.008, 3.449, 8.958], [4.066, 3.948, 10.836], [3.805, 3.211, 20.146], [3.517, 3.068, 22.234], [1.877, 3.249, 19.355], [8.76, 1.657, 21.748], [3.519, 1.696, 23.708], [1.77, 4.186, 21.931], [3.499, 8.306, 19.987], [0.018, 3.071, 22.229], [9.283, 5.682, 18.854], [2.949, 0.441, 17.066], [5.89, 0.388, 15.0], [5.266, 1.657, 21.748], [3.515, 6.955, 23.679], [5.837, 8.028, 16.824], [0.052, 3.171, 20.084], [2.234, 4.425, 15.136], [1.772, 9.442, 21.92], [4.689, 5.241, 19.996], [5.826, 2.837, 16.203], [7.018, 4.516, 23.752], [9.547, 2.127, 12.703], [3.514, 4.513, 23.754], [0.02, 8.326, 22.2], [5.266, 5.664, 23.317], [8.766, 4.183, 21.937], [0.119, 2.683, 15.632], [3.523, 9.752, 23.738], [8.77, 0.401, 23.325], [1.78, 7.309, 19.564], [5.265, 4.184, 21.942], [0.02, 4.516, 23.746], [7.02, 8.322, 22.204], [0.792, 9.463, 14.844], [0.017, 6.956, 23.672], [5.263, 6.911, 21.726], [1.018, 0.134, 16.548], [4.198, 3.715, 15.291], [5.275, 9.44, 21.922], [1.77, 6.915, 21.721], [1.01, 7.071, 17.821], [2.297, 1.53, 18.558], [7.015, 1.698, 23.709], [0.022, 9.753, 23.738], [0.019, 1.697, 23.699], [8.886, 9.353, 19.448], [3.522, 8.323, 22.201], [7.015, 6.956, 23.68], [8.648, 3.973, 15.419], [1.488, 3.975, 17.595], [6.993, 3.092, 20.092], [2.774, 5.495, 19.595], [8.762, 6.912, 21.722], [7.024, 9.752, 23.743], [5.342, 4.388, 18.362], [5.534, 6.782, 19.01], [0.066, 8.366, 20.082], [1.769, 5.664, 23.31], [4.836, 0.377, 18.403], [7.015, 3.069, 22.235], [8.718, 7.387, 15.271], [6.018, 5.924, 17.209], [8.767, 5.663, 23.312], [3.432, 1.864, 15.682], [6.904, 9.079, 19.828], [5.272, 0.401, 23.326], [1.773, 1.659, 21.746], [9.653, 6.637, 17.227], [8.77, 9.441, 21.92], [1.773, 0.402, 23.324], [3.448, 8.979, 17.396], [9.609, 1.137, 16.794], [5.096, 8.813, 18.728], [4.545, 5.67, 15.908], [5.415, 1.944, 19.502], [7.964, 2.019, 14.936], [6.672, 9.269, 10.536], [7.937, 0.636, 13.079], [10.189, 7.786, 13.22], [3.491, 7.758, 15.558], [7.75, 9.061, 13.633], [0.815, 9.804, 10.53], [7.53, 9.136, 15.915], [7.053, 4.507, 14.266], [0.439, 10.081, 12.919], [0.55, 1.139, 11.361], [8.72, 8.4, 17.712], [1.391, 7.618, 15.24], [9.868, 4.626, 13.3], [8.756, 3.768, 19.234], [4.049, 0.819, 13.711], [1.168, 5.993, 13.621], [2.886, 9.836, 14.784], [9.532, 0.494, 18.679]]}, "structure_after_r2SCAN": {"cell_angstrom": [10.5, 10.5, 29.0], "elements": "Si O Si Si Si O O Si O O Si O O O O O Si O Si O O O O Si O Si Si O O O O Si O O O Si Si Si O O O Si Si Si Si O Si O O O O O O Si O O Si O O O O O O O O O Si O O Si O O Hf Hf O O O O Hf O Hf O O O O O O O Hf O O O O Hf Hf O O O Hf Hf O O Hf Hf O O O Hf O O O O O O O Hf Hf O Hf O O O O O O O O Hf O Hf O Hf Hf O O Hf O Hf O Hf O Hf Hf O In O O Tm O Tm O O Tm O O Tm O O O In Tm Tm O O", "tags": "00010100000110000111010101100011010000111011011010101100001101001110101121222121112211121121222212212221221122112221221111221112121121122122111111111111111111111111", "positions_angstrom": [[4.517, 4.554, 6.237], [3.075, 4.313, 6.931], [4.161, 9.939, 6.254], [4.711, 5.49, 10.82], [8.043, 7.101, 6.32], [4.443, 0.499, 10.198], [4.951, 3.144, 5.581], [3.866, 0.668, 8.735], [1.1, 3.578, 8.597], [8.564, 9.489, 8.686], [5.426, 1.963, 6.598], [7.726, 4.071, 11.848], [4.127, 3.271, 13.335], [9.339, 2.092, 8.326], [1.422, 2.11, 6.49], [8.844, 5.83, 5.724], [1.598, 0.598, 7.071], [2.478, 1.971, 11.955], [5.343, 10.063, 11.178], [5.513, 5.505, 12.216], [9.036, 8.365, 6.382], [4.157, 9.112, 11.877], [6.899, 2.22, 7.163], [6.556, 1.684, 15.804], [2.257, 0.732, 8.549], [3.218, 7.75, 11.977], [8.265, 9.561, 10.276], [7.51, 6.721, 7.818], [4.508, 1.939, 7.952], [8.569, 0.456, 6.429], [3.321, 7.148, 13.462], [0.219, 8.861, 11.66], [5.689, 4.797, 7.344], [9.224, 10.409, 15.137], [2.621, 10.382, 6.035], [6.006, 6.187, 8.116], [9.541, 4.578, 6.439], [8.461, 1.982, 6.944], [8.604, 3.164, 17.229], [5.772, 5.847, 9.658], [1.57, 7.844, 11.822], [9.264, 9.726, 7.218], [0.878, 4.168, 16.019], [8.496, 7.756, 13.569], [1.624, 3.633, 7.044], [5.795, 0.588, 12.34], [9.288, 3.673, 12.131], [5.227, 0.574, 5.783], [1.971, 4.635, 12.307], [0.638, 4.596, 6.18], [8.617, 0.454, 11.024], [5.017, 7.252, 7.396], [9.207, 8.443, 11.013], [3.049, 3.51, 12.032], [9.304, 4.631, 8.073], [4.519, 5.859, 5.246], [5.155, 7.275, 5.769], [0.322, 10.137, 7.263], [7.335, 0.759, 16.907], [3.674, 6.729, 10.816], [6.736, 7.377, 5.385], [7.696, 5.573, 16.714], [4.384, 8.617, 5.348], [4.37, 9.854, 7.894], [7.782, 6.616, 12.701], [9.964, 3.484, 10.579], [6.986, 5.22, 12.77], [8.979, 3.137, 5.922], [10.244, 5.36, 15.785], [10.008, 3.449, 8.958], [3.982, 4.031, 10.763], [3.597, 3.481, 20.028], [3.306, 3.38, 22.113], [1.674, 3.449, 19.269], [8.549, 1.969, 21.627], [3.308, 2.008, 23.587], [1.559, 4.498, 21.81], [3.317, 8.613, 19.881], [-0.193, 3.383, 22.108], [9.265, 5.936, 18.813], [2.765, 0.639, 16.972], [5.801, 0.548, 14.914], [5.055, 1.969, 21.627], [3.304, 7.268, 23.558], [5.643, 8.228, 16.689], [-0.156, 3.425, 19.978], [2.105, 4.584, 15.05], [1.561, 9.755, 21.799], [4.498, 5.516, 19.879], [5.677, 2.981, 16.166], [6.807, 4.828, 23.631], [9.539, 2.185, 12.68], [3.303, 4.826, 23.633], [-0.19, 8.638, 22.079], [5.055, 5.976, 23.196], [8.555, 4.495, 21.816], [0.009, 2.863, 15.609], [3.312, 10.064, 23.617], [8.56, 0.713, 23.204], [1.603, 7.605, 19.455], [5.054, 4.496, 21.821], [-0.191, 4.828, 23.626], [6.809, 8.634, 22.083], [0.665, 9.589, 14.748], [-0.194, 7.268, 23.551], [5.052, 7.223, 21.605], [0.846, 0.27, 16.437], [4.075, 3.882, 15.209], [5.064, 9.752, 21.802], [1.559, 7.228, 21.6], [0.883, 7.373, 17.696], [2.081, 1.752, 18.426], [6.804, 2.01, 23.588], [-0.189, 10.066, 23.617], [-0.191, 2.009, 23.578], [8.698, 9.596, 19.325], [3.311, 8.635, 22.08], [6.804, 7.268, 23.559], [8.505, 4.173, 15.424], [1.387, 4.242, 17.523], [6.77, 3.433, 19.97], [2.601, 5.81, 19.512], [8.551, 7.224, 21.601], [6.813, 10.065, 23.622], [5.09, 4.633, 18.229], [5.368, 7.031, 18.896], [-0.124, 8.655, 19.966], [1.558, 5.976, 23.189], [4.655, 0.634, 18.289], [6.804, 3.382, 22.114], [8.562, 7.498, 15.188], [5.857, 6.143, 17.112], [8.556, 5.976, 23.192], [3.306, 2.021, 15.586], [6.709, 9.337, 19.723], [5.062, 0.714, 23.206], [1.562, 1.972, 21.625], [9.537, 6.863, 17.154], [8.559, 9.753, 21.8], [1.562, 0.714, 23.203], [3.276, 9.187, 17.301], [9.473, 1.305, 16.67], [4.913, 9.062, 18.624], [4.416, 5.847, 15.797], [5.21, 2.26, 19.342], [7.842, 2.223, 14.887], [6.619, 9.315, 10.498], [7.926, 0.723, 13.094], [10.085, 7.89, 13.172], [3.378, 7.916, 15.487], [7.604, 9.113, 13.516], [0.737, 9.841, 10.458], [7.359, 9.289, 15.792], [6.896, 4.71, 14.292], [0.363, 10.163, 12.823], [0.47, 1.2, 11.257], [8.55, 8.614, 17.596], [1.279, 7.764, 15.142], [9.784, 4.715, 13.265], [8.566, 4.051, 19.12], [3.955, 0.95, 13.625], [1.072, 6.098, 13.55], [2.749, 9.984, 14.687], [9.413, 0.701, 18.56]]}, "notes_on_the_results": {"known_limit": "Where our DFT code holds a lanthanide's 4f shell in the core, it uses pslibrary's PAW files with an added f projector. That projector was set by agreement with VASP, so a repeat in VASP isn't wholly independent. "}, "run_times": ["melt and quench of 2 cells with the learned potential PET-MAD, 64 runs (164 atoms): 2,062 to 6,628 s each on 4 vCPUs (AMD EPYC, Intel Xeon).", "r²SCAN relaxation in our DFT code, 128 runs (164 atoms): 166 to 1,168 s each on 16 vCPUs (AMD EPYC, Intel Xeon).", "HSE06 single point in our DFT code, 4 runs (164 atoms): 522 to 1,091 s each on 16 vCPUs (AMD EPYC, Intel Xeon)."]}